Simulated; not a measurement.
{"film": "amorphous In–Ga–Zn oxide (In:Ga:Zn = 1:1:2)", "defect": "an oxygen vacancy", "method": "Plane-wave PAW DFT in VASP 6.6.1, with the potentials In_d, Ga_d_GW, Zn, O and H, at 450 eV, in a periodic amorphous cell of about 72 metal atoms, made self-consistent at the one k-point (¼, ¼, ¼). Each run begins with a rough one in PBEsol, which in a charged cell gives a BRMIX warning, as it starts from neutral atoms. Every run is a single point at a structure that r²SCAN relaxed in our DFT code, in a cell that a learned potential had quenched. A defect's structure is a minimum from a search about one site. It needn't be the lowest there, nor its charge the stable one. The cell has one defect for about 100 O, and a uniform background cancels any charge. Its O are matched to the perfect film's by the least movement, which also names any vacant site, and a distance from the defect is from the nearest of that site and its H. The O K edge is the absorption of X-rays by one O's 1s electron, in the dipole approximation, as the mean of three polarisations. The cell is made self-consistent, without spin, with a whole 1s electron or half of one taken from that O and from the cell, in the meta-GGA r²SCAN or LAK. With that density held, the empty levels are found at four special k-points. A line's energy is its level, plus the cost in total energy of the whole hole in the same functional, plus one constant for each method, which puts crystalline ZnO's highest peak at 537.6 eV, the median of seven published spectra, which span 1.1 eV. Lines are Gaussians, 1 eV wide at half height, and there are no vibrations or excitations of a second electron. Everything is for 528 to 548 eV. The edge is where the cross-section first reaches 0.25 Mb, the mean energy is weighted by it, and a peak is a maximum that stands out by 3% of the highest. An initial-state shift is the depth of r²SCAN's 1s level with no hole, less the mean in the perfect cell. For that, the levels of the half of the atoms that lie furthest from the defect are aligned with the perfect cell's. The O is the hydroxyl's, or at a vacancy the one within 4 Å whose level the vacancy changes most, up or down. It's compared with the O at the same site of the perfect film. A film's spectrum would be the mean over all its O. In, Ga and Zn count as bonded to O within 2.65, 2.35 and 2.5 Å, and to H within 2.45, 2.2 and 2.25, and H to O within 1.3.", "film's_making": "The film is modelled by 8 cubic, periodic and stoichiometric cells of 162 atoms, with no surface and no hydrogen of their own. A learned potential cooled each from a melt, at 30 K/ps from 1,900 to 700 K, at no pressure. Most compositions were cooled more slowly, but those like this one then tend to crystallise. r²SCAN relaxed the cells to zero pressure, though a cube keeps a shear stress of about 1 GPa, and aged them: it put a vacancy (neutral, and +2) or a proton at each O, or a hydride beside each metal atom, relaxed, undid that and relaxed again, and kept any form that was over 0.04 eV lower with no O–O or metal–metal bond. A wider search can still find lower ones. A sputtered or ALD film isn't made so, and its structure may differ.", "known_errors": "At three sites in r²SCAN with a whole hole, a 3×3×3 mesh in place of the four k-points changed the cross-section by 1% on average, and moved the edge and peaks by at most 0.1 eV, though a faint peak can come or go. No larger cell was tried, and no second code has repeated a spectrum.", "lab_check": "Six measured peaks of crystalline β-Ga₂O₃, In₂O₃ and Mg(OH)₂ were compared with our nearest ones. On the scale that we had fixed beforehand, from the highest peaks of ZnO and MgO, r²SCAN's with a whole hole were 1.0 eV off on average, or 30% of the peaks' spacing, which misses our bar of 15%. That matched different peaks of MgO, so after seeing the spectra we set the scale here on ZnO alone. On it the miss is 0.5 eV (15%) with a whole hole in either functional, which is no fresh test. Half a hole does as well on the oxides, but gives no separate first peak in the hydroxide. The heights weren't checked, and we found no measured spectrum of a film like these or of a defect.", "series": "O K edges: oxygen vacancies in amorphous In–Ga–Zn oxide (In:Ga:Zn = 1:1:2)", "cell": {"name": "cell 2, site 153", "atoms_with_no_defect": "In18 Ga18 Zn36 O90", "side_Å": 12.79, "film's_density_g/cm³": 5.67}, "charge": "0", "metals_about_the_vacant_site_in_the_perfect_film": "InGaZn2", "atoms_within_4_Å_of_the_defect_or_described_below,_by_their_numbers_in_this_cell,_xyz_in_Å": "the vacant site: 0.00 0.00 0.00; Ga 27: 1.09 1.16 0.69; Zn 40: 0.53 0.27 -1.63; In 8: -1.78 0.44 -0.04; Zn 59: 0.47 -2.30 -0.09; O 109: 1.02 -1.57 -1.98; O 97: 2.72 0.53 0.03; O 84: 1.10 0.59 2.50; O 76: -0.56 -2.29 1.69; O 74: -1.11 1.08 -2.46; O 123: -1.93 0.33 2.23; O 95: -2.60 -1.25 -0.99; O 106: 1.13 2.97 0.37; O 134: -1.97 2.60 -0.04; In 14: -0.50 -0.89 3.24; O 158: 1.50 1.80 -2.51; Zn 36: 3.14 -1.09 0.96; O 149: 2.09 -2.73 0.96; O 136: -0.97 -3.53 -0.74; Zn 47: -1.78 -2.45 -2.26; Zn 48: -0.55 3.79 0.88", "about_this_form": ["In r²SCAN this form's highest filled level lies 0.3 to 0.7 eV under the conduction edge. "], "O": "atom 109", "is": "the most changed O within 4 Å", "neighbours_(and_how_many_O_each_metal_has)": "Zn at 1.94 Å (3 O), Zn at 1.96 Å (4 O), Zn at 2.11 Å (4 O), Zn at 2.26 Å (4 O)", "from_the_defect_Å": 2.72, "in_the_perfect_film": "Zn at 1.89 Å (4 O), Zn at 1.93 Å (4 O), Zn at 2.04 Å (4 O), Zn at 2.40 Å (5 O)", "moved_from_there_Å": 0.21, "initial-state_shift_in_r²SCAN_eV": 0.22, "of_which_the_change_from_the_perfect_film_eV": 0.25, "absorption_in_the_perfect_film": {"cross-section_in_Mb_at_every_0.5_eV_from_528_eV": {"r²SCAN, whole hole": "0.00 0.00 0.00 0.00 0.00 0.01 0.05 0.12 0.25 0.47 0.76 1.00 1.05 1.08 1.15 1.16 0.97 0.75 0.64 0.63 0.59 0.47 0.36 0.32 0.34 0.39 0.46 0.51 0.47 0.41 0.39 0.41 0.41 0.40 0.40 0.41 0.42 0.40 0.38 0.40 0.40", "r²SCAN, half a hole": "0.00 0.00 0.00 0.00 0.01 0.04 0.09 0.16 0.28 0.47 0.70 0.86 0.94 1.07 1.32 1.40 1.21 0.98 0.93 0.91 0.77 0.56 0.44 0.41 0.44 0.51 0.59 0.59 0.53 0.51 0.51 0.50 0.48 0.46 0.47 0.48 0.46 0.42 0.45 0.46 0.43", "LAK, whole hole": "0.00 0.00 0.00 0.00 0.00 0.02 0.07 0.15 0.29 0.52 0.82 1.01 1.02 1.02 1.10 1.12 0.93 0.70 0.60 0.59 0.54 0.43 0.34 0.30 0.33 0.38 0.45 0.48 0.44 0.40 0.39 0.40 0.40 0.39 0.40 0.41 0.42 0.40 0.38 0.39 0.38"}, "peaks_in_eV_(and_Mb)": {"r²SCAN, whole hole": "535.3 (1.19), 541.5 (0.51)", "r²SCAN, half a hole": "535.4 (1.41), 541.2 (0.60)", "LAK, whole hole": "535.3 (1.14), 541.4 (0.48), 545.9 (0.42)"}, "edge_eV": {"r²SCAN, whole hole": 532.01, "r²SCAN, half a hole": 531.9, "LAK, whole hole": 531.88}, "mean_energy_eV": {"r²SCAN, whole hole": 538.48, "r²SCAN, half a hole": 538.64, "LAK, whole hole": 538.42}}, "absorption_with_the_defect": {"cross-section_in_Mb_at_every_0.5_eV_from_528_eV": {"r²SCAN, whole hole": "0.00 0.00 0.00 0.00 0.00 0.02 0.05 0.12 0.30 0.65 1.03 1.11 1.07 1.03 0.98 0.94 0.81 0.72 0.71 0.72 0.64 0.49 0.37 0.30 0.30 0.33 0.38 0.45 0.47 0.46 0.44 0.41 0.37 0.34 0.32 0.32 0.34 0.38 0.40 0.40 0.39", "r²SCAN, half a hole": "0.00 0.00 0.00 0.00 0.02 0.05 0.09 0.18 0.38 0.71 0.98 1.05 1.07 1.07 1.17 1.15 1.00 0.92 1.00 1.04 0.85 0.60 0.43 0.38 0.37 0.41 0.50 0.55 0.56 0.58 0.56 0.49 0.42 0.38 0.35 0.36 0.40 0.41 0.43 0.44 0.41", "LAK, whole hole": "0.00 0.00 0.00 0.00 0.00 0.02 0.06 0.15 0.37 0.76 1.06 1.05 1.02 0.96 0.93 0.90 0.78 0.70 0.69 0.67 0.59 0.45 0.35 0.29 0.29 0.32 0.37 0.43 0.45 0.44 0.43 0.41 0.36 0.33 0.32 0.32 0.35 0.39 0.39 0.39 0.38"}, "peaks_in_eV_(and_Mb)": {"r²SCAN, whole hole": "533.3 (1.11), 541.9 (0.47)", "r²SCAN, half a hole": "535.2 (1.19), 537.3 (1.05), 542.7 (0.58)", "LAK, whole hole": "533.2 (1.08), 541.9 (0.45)"}, "edge_eV": {"r²SCAN, whole hole": 531.89, "r²SCAN, half a hole": 531.72, "LAK, whole hole": 531.78}, "mean_energy_eV": {"r²SCAN, whole hole": 538.24, "r²SCAN, half a hole": 538.3, "LAK, whole hole": 538.19}}, "change_from_the_perfect_film_eV": {"edge": {"r²SCAN, whole hole": -0.12, "r²SCAN, half a hole": -0.18, "LAK, whole hole": -0.1}, "mean energy": {"r²SCAN, whole hole": -0.24, "r²SCAN, half a hole": -0.34, "LAK, whole hole": -0.23}}, "run_times": ["r²SCAN ground state, with core levels and field gradients, in VASP, 2 runs (161 to 162 atoms): 500 to 608 s each on 16 vCPUs (AMD EPYC, Intel Xeon).", "r²SCAN single point with a core hole, and its absorption at that density, in VASP, 2 runs (161 to 162 atoms): 1,398 to 1,722 s each on 16 vCPUs (AMD EPYC).", "r²SCAN single point with half a core hole, and its absorption at that density, in VASP, 2 runs (161 to 162 atoms): 1,886 to 2,507 s each on 16 vCPUs (AMD EPYC).", "LAK single point with a core hole, and its absorption at that density, in VASP, 2 runs (161 to 162 atoms): 1,696 to 2,126 s each on 16 vCPUs (AMD EPYC, Intel Xeon).", "LAK ground state, with core levels and field gradients, in VASP, 2 runs (161 to 162 atoms): 511 to 967 s each on 16 vCPUs (AMD EPYC)."]}